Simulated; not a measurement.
{"formula": "Li2BaMg2Si2", "space_group": "R-3m", "property": "Seebeck coefficient against doping and temperature", "of": {"carriers": "electrons"}, "method": {"name": "Boltzmann equation at a constant relaxation time, on HSE06's bands with spin–orbit coupling, as our own script fitted them to its levels and r²SCAN's", "program": "The DFT code and BoltzTraP2 26.3.1", "known_error": "In our tests on five undoped semimetals at 300 K, it had the wrong sign in two, and missed the measured coefficients by 8 to 79 μV/K, while it gave another, Fe₂VAl, a false gap of about 1 eV. In later tests with the DFT code on ScAs and WSi₂, whose bands overlap by over 1 eV, it had the right signs, and missed their small coefficients by up to 7 μV/K. Our only test on a doped crystal whose bands overlap by over 0.1 eV in r²SCAN was Cu₃SbSe₄, which is really a semiconductor, and there it missed measured coefficients by up to 370 μV/K. Our checks add no k-points between the lines that a note describes, so a value can occasionally be off by several times what they show, above all where many bands cross near an edge, as in a supercell."}, "notes": ["The undoped values hang on the gap, and the coefficient above all on the assumption that electrons and holes have the same relaxation time.", "Each mass is that of one parabolic band with as many electrons and the same conductivity or Seebeck coefficient. Those are of the electrons alone, and count the undoped crystal's own among them.", "The values without an axis are for grains of all orientations side by side.", "While one sign of carrier conducts, the coefficient depends on how the relaxation time changes with energy, and not on its length. The second set of values has scattering in proportion to the density of states, which in doped crystals missed measurements by more, nearly always falling short, and sometimes had the wrong sign.", "The highest power factor is sought among the dopings of 10¹⁷ to 10²¹ per cm³ that give the coefficient the carriers' own sign, and leave the Fermi level within 0.5 eV of the gap.", "Doping only moves the Fermi level in the static crystal's bands, which is crude at 10²¹ per cm³. Phonon drag and polarons are left out, and whether the crystal can be so doped or so heated isn't calculated."], "caution": "Some of these results are doubtful; see the notes after them.", "values": {"net_doping_per_cm3": [1e+18, 1e+19, 1e+20, 1e+21], "seebeck_coefficient_microvolt_per_K": {"300 K": [-49, -95, -109, -27], "600 K": [-38, -54, -129, -54], "900 K": [-36, -44, -102, -80]}, "seebeck_coefficient_with_scattering_by_density_of_states_microvolt_per_K": {"300 K": [-30, -62, -74, -5], "600 K": [-19, -29, -81, -12], "900 K": [-18, -22, -56, -23]}, "seebeck_coefficient_by_axis_microvolt_per_K": {"a": {"300 K": [15, -41, -109, -29], "600 K": [19, 2, -109, -58], "900 K": [17, 9, -65, -85]}, "c": {"300 K": [-170, -180, -109, -25], "600 K": [-157, -162, -156, -49], "900 K": [-152, -154, -162, -73]}}, "conductivity_over_relaxation_time_1e18_per_ohm_m_s": {"300 K": [2.1, 2.3, 8.6, 63], "600 K": [6.3, 6.4, 9.9, 61], "900 K": [11, 11, 14, 58]}, "conductivity_over_relaxation_time_by_axis_1e18_per_ohm_m_s": {"a": {"300 K": [2.1, 2.1, 6.8, 54], "600 K": [6.3, 6.3, 8.4, 53], "900 K": [12, 12, 12, 50]}, "c": {"300 K": [2.2, 2.7, 12, 82], "600 K": [6.1, 6.5, 13, 78], "900 K": [11, 11, 16, 74]}}, "undoped_seebeck_coefficient_microvolt_per_K": {"300 K": -43, "600 K": -36, "900 K": -35}, "undoped_seebeck_coefficient_with_scattering_by_density_of_states_microvolt_per_K": {"300 K": -26, "600 K": -18, "900 K": -17}, "undoped_seebeck_coefficient_by_axis_microvolt_per_K": {"a": {"300 K": 21, "600 K": 21, "900 K": 18}, "c": {"300 K": -168, "600 K": -156, "900 K": -152}}, "undoped_conductivity_over_relaxation_time_1e18_per_ohm_m_s": {"300 K": 2.1, "600 K": 6.2, "900 K": 11}, "undoped_conductivity_over_relaxation_time_by_axis_1e18_per_ohm_m_s": {"a": {"300 K": 2.1, "600 K": 6.3, "900 K": 12}, "c": {"300 K": 2.1, "600 K": 6.1, "900 K": 11}}, "undoped_carriers_of_each_sign_per_cm3": {"300 K": 1.4e+19, "600 K": 4.3e+19, "900 K": 8.6e+19}, "fermi_level_above_the_conduction_band_bottom_eV": {"300 K": [-0.01, 0.0, 0.08, 0.35], "600 K": [-0.01, 0.0, 0.06, 0.34], "900 K": [-0.01, -0.01, 0.04, 0.32]}, "conductivity_mass_in_electron_masses": {"300 K": [0.32, 0.32, 0.33, 0.45], "600 K": [0.35, 0.35, 0.35, 0.46], "900 K": [0.38, 0.38, 0.39, 0.49]}, "seebeck_mass_in_electron_masses": {"300 K": [0.9, 0.9, 0.89, 0.9], "600 K": [0.89, 0.89, 0.89, 0.92], "900 K": [0.9, 0.9, 0.9, 0.94]}, "highest_power_factor_over_relaxation_time_1e10_W_per_m_K2_s": {"300 K": 10, "600 K": 25, "900 K": 41}, "doping_at_that_power_factor_per_cm3": {"300 K": 1e+20, "600 K": 3e+20, "900 K": 6e+20}, "seebeck_coefficient_at_that_power_factor_microvolt_per_K": {"300 K": -109, "600 K": -106, "900 K": -105}, "gap_of_these_bands_eV": 0.0}, "structure": {"cell": {"a": 4.567, "c": 26.178}, "sites": [["Li", "6c", 0, 0, 0.4303], ["Ba", "3a", 0, 0, 0], ["Mg", "6c", 0, 0, 0.1357], ["Si", "6c", 0, 0, 0.2413]], "relaxed_in": "r²SCAN", "starting_structure": "a measured one from the Crystallography Open Database"}, "ground_state": {"method": "r²SCAN", "program": "dft", "energy_above_hull_meV_per_atom": 0, "magnetic_order": "none"}, "notes_on_the_results": {"notes": ["The bands are r²SCAN's, corrected by a fit to HSE06's own levels at 56 k-points. Near the edges the fit misses a point that is left out of it by about 1 meV, on average.", "The bands have next to no gap or overlap, against an overlap of 0.11 eV in r²SCAN with spin–orbit coupling. A narrow gap or an overlap can change much with the method, and these results with it.", "Within 0.3 eV of their bottom, the conduction bands have minima at the zone-boundary point k = (0, 0.5, 1) (3 valleys). Here k is in the reciprocal axes of the conventional cell. Valleys with a barrier of under 15 meV between them count as one. Where two bands cross, the interpolation can make the crossing look like a valley.", "The sums count the calculated bands' states within 1.2 eV of the band edges, with BoltzTraP2's limit on the Fermi function's argument (fd._FD_XMAX) set to 60. For the second set, our script finds the mean squared velocity at each energy in bins of 0.005 meV, on up to eight randomly shifted k-meshes.", "BoltzTraP2 interpolated the bands from 714 k-points that symmetry leaves distinct, and misses further points near the edges by about 2 meV. The crystal's lattice planes lie up to 8.7 Å apart, so each k-point near a band edge was put on a line of 16 across the zone, at right angles to those planes. As a check, the sums were repeated with lines of half as many, and with a Fourier series that is smoother from one line to the next, and on a coarser mesh of the interpolated bands, each time with other random shifts. That changes the given tables of Seebeck coefficients and conductivities by 1% or less, with a coefficient's size taken as at least 86 μV/K and at most 500.", "If the real crystal has a gap, even HSE06 may leave it too narrow or closed, since the structure was relaxed without one, which can move the bonds that set it.", "The undoped crystal's own electrons and holes change the coefficient by 10 μV/K or more up to 10¹⁹ per cm³ at 300 K, up to 10²⁰ at 600 K and up to 10²⁰ at 900 K, and the second set's often at heavier doping and lower temperature too. Those values hang on the gap, and on giving electrons and holes the same relaxation time.", "The remaining notes are on the crystal's structure and ground state.", "The ground state's bands, in r²SCAN, touch or overlap only slightly, and that functional can close a real gap."]}, "run_times": {"this_property": ["r²SCAN+SOC single point with band energies, 5 runs (7 atoms, 392 k-points): from 7 s (bands at 25 k-points) to 23 s (bands at 126 k-points) on 16 vCPUs, summing to 64 s.", "Gaussian-process model of a hybrid's correction to the bands, 3 runs: 1 to 2 s each on 4 vCPUs (AMD EPYC), summing to 5 s.", "HSE06+SOC single point with band energies, 2 runs (7 atoms, 49 k-points, light settings): 2.3 min (bands at 20 k-points) and 2.3 min (bands at 28 k-points) on 16 vCPUs (Intel Xeon).", "r²SCAN+SOC single point with band energies, 3 runs (7 atoms, 392 k-points): from 13 s to 14 s (both of those: bands at 170 k-points) on 16 vCPUs (Intel Xeon), summing to 40 s.", "BoltzTraP2, band interpolation and Boltzmann transport, 4 runs (7 atoms, 7 bands): from 14 s to 37 s (both of those: 714 irreducible k-points) on 4 vCPUs (AMD EPYC), summing to 83 s.", "BoltzTraP2, band interpolation and search for valleys (7 atoms, 7 bands, 211 irreducible k-points): 6 s on 4 vCPUs (AMD EPYC).", "Together these used 1.8 vCPU-hours."]}}